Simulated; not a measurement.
{"formula": "YSeF", "space_group": "P4/nmm", "property": "relaxed structure and formation energy", "method": {"name": "r²SCAN", "program": "dft", "known_error": "On oxides and halides in our tests, it missed measured formation enthalpies by 0.07 eV per atom and volumes by 1% on average. Its competing phases and elements may have used any of our builds. Put on one zero, their energies agreed within 0.13 meV per atom in nine of ten, but about one magnetic run in fifty ended in another state."}, "notes": ["A learned potential took the relaxation's first steps, and DFT finished it. No distortion of lower symmetry was looked for, except any that an order of spins or orbitals brings, so the crystal may be unstable against one.", "The hull is built from a list of measured and predicted phases of these elements, in the same method. Most of those were relaxed by a learned potential and then loosely by DFT, which in a few left the potential's cell as it was.", "In our tests the cohesive energies of 22 transition metals missed by 0.4 eV per atom on average, and a compound carries its elements' errors in proportion.", "The formation energy is relative to hcp Y (ferromagnetic in r²SCAN, unlike the real metal; the moments lower that metal by about 40 meV per Y atom), trigonal Se and F₂ molecules.", "The gap in r²SCAN is typically 20 to 30% too narrow, by our tests."], "structure": {"origin_choice": 2, "cell": {"a": 3.874, "c": 7.08}, "sites": [["Y", "2c", 0.25, 0.25, 0.2148], ["Se", "2c", 0.25, 0.25, 0.6452], ["F", "2a", 0.75, 0.25, 0]], "relaxed_in": "r²SCAN", "before_relaxation": {"source": "a calculated one from the Alexandria database", "space_group": "P4/nmm", "origin_choice": 2, "cell": {"a": 3.893, "c": 7.15}, "sites": [["Y", "2c", 0.25, 0.25, 0.2167], ["Se", "2c", 0.25, 0.25, 0.6416], ["F", "2a", 0.75, 0.25, 0]]}}, "values": {"formation_energy_eV_per_atom": -3.189, "energy_above_hull_meV_per_atom": 26, "cohesive_energy_eV_per_atom": 5.7, "band_gap_eV": 1.48, "gap_is_direct": true, "least_direct_gap_eV": 1.48, "density_g_per_cm3": 5.84, "volume_Å3_per_atom": 17.71, "magnetic_order": "none", "dimensions_of_bonding": 3, "is_polar": false, "nearest_neighbours_Å": {"Y–F": 2.46, "Y–Se": 2.91}, "neighbours": {"Y": "4 F at 2.46 Å and 5 Se (4 at 2.91 and 1 at 3.05 Å)", "Se": "5 Y (4 at 2.91 and 1 at 3.05 Å)", "F": "4 Y at 2.46 Å"}, "shortest_distances_of_other_pairs_Å": {"Y–Y": 3.87}, "lowest_mixture_of_other_formulas": [{"formula": "Y2Se3", "space_group": "Fddd", "share_of_atoms": 0.556, "formation_energy_eV_per_atom": -2.198, "structure_is_from": "the Materials Project"}, {"formula": "YF3", "space_group": "Pnma", "share_of_atoms": 0.444, "formation_energy_eV_per_atom": -4.486, "structure_is_from": "the Materials Project"}], "energy_above_that_mixture_meV_per_atom": 26}, "measured": ["Measured on YSeF (Pnma): volume 21.28 Å³/atom (diffraction)."], "notes_on_the_results": {"notes": ["Through its 5 Se and 4 F, Y shares faces with 4 Y, edges with 8 Y, and corners with 4 Y.", "Another structure of this formula, one from the Materials Project in space group P2_1/m, lies 14 meV per atom below the crystal. That structure has a formation energy of −3.203 eV per atom and 21.4 Å³ per atom, and is listed with 24 atoms in its primitive cell. On its own mesh of k-points, that structure's gap is 2.6 eV in r²SCAN. The Materials Project or the COD lists a sample in that space group.", "The relaxed crystal is itself among the listed phases, one built by analogy with a form of NdSeF.", "No moments survive from a start with parallel spins.", "The band gap is direct, at Γ."]}, "run_times": {"relaxation_and_ground_state": ["The learned potential PET-MAD, first guess at the structure, which DFT may not use (6 atoms): 17 s on 4 vCPUs (AMD EPYC).", "r²SCAN single point, 2 runs (6 atoms): 4 s (100 k-points, spin-polarised) and 5 s (384 k-points) on 4 vCPUs (AMD EPYC).", "r²SCAN relaxation (6 atoms, 100 k-points, 6 steps): 4 s on 4 vCPUs (AMD EPYC).", "r²SCAN single point with band energies, 4 runs (6 atoms, 100 k-points): from 3 s (bands at 13 k-points) to 5 s (bands at 5 k-points) on 4 vCPUs (AMD EPYC), summing to 15 s.", "Together these used 3.0 vCPU-minutes."]}}